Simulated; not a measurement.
{"formula": "Pd9AuSb2", "space_group": "P4/mmm", "property": "Mössbauer parameters", "of": {"nucleus": "121Sb"}, "method": {"name": "r²SCAN", "program": "dft", "known_error": "In our tests its isomer shifts missed 16 measured ones by 0.5 mm/s on average, and its quadrupole couplings missed 83 measured ones of various elements, three of them Sb's, by 10% in the median."}, "notes": ["The parameters are for atoms at rest. Velocities are for the γ ray of 37.13 keV. The coupling is eQVzz, for the ground level's tabulated quadrupole moment Q of −543 mb (Stone, IAEA, INDC(NDS)-0833, 2021).", "The isomer shift is against InSb, from the density at the nucleus by a straight line that is fitted to the measured shifts of 16 sites. In our tests that line put InSb itself at +0.47 mm/s, and not at zero. How well it ranks similar crystals hasn't been tested.", "Spin–orbit coupling is left out, which can move the gradients at and beside Au and Sb. In our tests it moved some heavy elements' by next to nothing, and Bi's in Bi₂Se₃ by over half."], "values": {"sites": {"Sb": {"isomer_shift_mm_per_s": 0.65, "quadrupole_coupling_mm_per_s": 1.18, "Vzz_1e21_V_per_m2": -2.69, "asymmetry": 0, "Vzz_axis": "along c"}}}, "structure": {"cell": {"a": 4.002, "c": 11.98}, "sites": [["Pd", "1a", 0, 0, 0], ["Pd", "2e", 0, 0.5, 0.5], ["Pd", "2g", 0, 0, 0.3369], ["Pd", "4i", 0, 0.5, 0.1675], ["Au", "1c", 0.5, 0.5, 0], ["Sb", "2h", 0.5, 0.5, 0.3239]], "relaxed_in": "r²SCAN", "starting_structure": "a calculated one from the Alexandria database"}, "ground_state": {"method": "r²SCAN", "program": "dft", "energy_above_hull_meV_per_atom": 18, "magnetic_order": "none"}, "notes_on_the_results": {"notes": ["By Löwdin's projections, Sb's valence shell holds 1.61 s and 3.08 p electrons, of which the p orbital along the axis of Vzz holds 1.04 electrons, and the two across it 1.02 each on average. These counts move charge from anions to cations, so they compare only between sites with like neighbours, and to about 0.03 electron. In our tests an imbalance of under 0.2 electron followed the gradient poorly. In a few test crystals an s electron was worth about −19 mm/s of shift, and a p electron +1."]}, "run_times": {"this_property": ["r²SCAN single point with electric field gradients (12 atoms, 968 k-points): 12 s on 16 vCPUs (AMD EPYC).", "r²SCAN single point with electric field gradients (12 atoms, 432 k-points): 26 s on 4 vCPUs (AMD EPYC).", "r²SCAN single point (12 atoms, 432 k-points): 35 s on 4 vCPUs (AMD EPYC).", "Together these used 7.3 vCPU-minutes."]}}